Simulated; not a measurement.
{"formula": "K2NiH6", "space_group": "Fm-3m", "property": "band gap", "method": {"name": "HSE06, without phonons or spin–orbit coupling, but for the values that name the coupling", "program": "dft", "known_error": "In our tests on eight compounds of Cr, Fe, Co or Ni without moments, HSE06's gap was always wider than the measured one, by 0.5 to 2.3 eV, about as much as it lay above plain r²SCAN's."}, "structure": {"cell": {"a": 7.924}, "sites": [["K", "8c", 0.25, 0.25, 0.25], ["Ni", "4a", 0, 0, 0], ["H", "24e", 0.1889, 0, 0]], "relaxed_in": "r²SCAN", "starting_structure": "a calculated one, made by putting other elements into a structure from the Materials Project or the Crystallography Open Database and relaxing it with the learned potential PET-OMat"}, "values": {"band_gap_eV": 4.63, "gap_type": "indirect", "valence_top_at": "L", "conduction_bottom_at": "X", "least_direct_gap_eV": 4.7, "least_direct_gap_at": "X", "band_gap_with_spin_orbit_eV": 4.55}, "ground_state": {"method": "r²SCAN", "program": "dft", "energy_above_hull_meV_per_atom": 0, "band_gap_eV": 3.75, "magnetic_order": "none"}, "notes_on_the_results": {"notes": ["The gap with spin–orbit coupling is HSE06's, less the 0.08 eV that the coupling takes from the gap in r²SCAN on this structure.", "The remaining notes are on the crystal's structure and ground state.", "The crystal's relaxation began in space group I4/mmm with 9 atoms in the primitive cell, and ended within 0.03 Å of the higher symmetry of space group Fm-3m."]}, "run_times": {"this_property": ["HSE06 single point (9 atoms, 4×4×4 k-mesh): 6 s on 16 vCPUs (AMD EPYC).", "r²SCAN+SOC single point with band energies (9 atoms, 4×4×4 k-mesh, with a search for the band edges over many further k-points): 3 s on 16 vCPUs (Intel Xeon).", "Together these used 2.4 vCPU-minutes.", "Of these, the runs added for a study of the band edges with spin–orbit coupling (methods run: r²SCAN+SOC) used 48 vCPU-seconds.", "A calculation may also rest on runs that weren't added for it."]}}